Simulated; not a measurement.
{"formula": "Th3AgC", "space_group": "Cmcm", "property": "relaxed structure and formation energy", "method": {"name": "r²SCAN", "program": "our DFT code", "known_error": "On alloys and other crystals with few anions or none in our tests, it missed measured formation enthalpies by 0.05 eV per atom and volumes by 1.5% on average. Its competing phases and elements may have used any of our builds. Put on one zero, their energies agreed within 0.13 meV per atom in nine of ten, but about one magnetic run in fifty ended in another state."}, "notes": ["A learned potential took the relaxation's first steps, and DFT finished it. No distortion of lower symmetry was looked for, except any that an order of spins or orbitals brings, so the crystal may be unstable against one.", "The values with spin–orbit coupling rest on a further run, with no atom moved. All the others leave it out. In our tests on ThN and ThTe, the coupling raised the formation energy by 0.01 eV per atom in our DFT code, but by 0.06 and 0.03 in VASP.", "The hull is built from a list of measured and predicted phases of these elements, in the same method. Most of those were relaxed by a learned potential and then loosely by DFT, which in a few left the potential's cell as it was.", "In our tests the cohesive energies of 22 transition metals missed by 0.4 eV per atom on average, and a compound carries its elements' errors in proportion.", "In our tests the cohesive energies of Th to Cm missed by up to 1 eV per atom.", "The states at the Fermi level are averaged over about 0.1 eV.", "A label such as Th1 counts that element's sites, in the structure's order.", "The formation energy is relative to fcc Th, fcc Ag and graphite.", "Our list of phases has no other structure of this formula, so none was compared.", "Thorium has no stable isotope, so this crystal is radioactive."], "structure": {"cell": {"a": 3.775, "b": 12.916, "c": 10.261}, "sites": [["Th", "4c", 0, 0.052, 0.25], ["Th", "8f", 0, 0.3722, 0.0491], ["Ag", "4c", 0, 0.7519, 0.25], ["C", "4a", 0, 0, 0]], "relaxed_in": "r²SCAN", "before_relaxation": {"source": "a calculated one from the Open Quantum Materials Database", "space_group": "Cmcm", "cell": {"a": 3.747, "b": 12.961, "c": 10.267}, "sites": [["Th", "4c", 0, 0.0492, 0.25], ["Th", "8f", 0, 0.3719, 0.0469], ["Ag", "4c", 0, 0.7514, 0.25], ["C", "4a", 0, 0, 0]]}}, "values": {"formation_energy_eV_per_atom": -0.244, "energy_above_hull_meV_per_atom": 0, "cohesive_energy_eV_per_atom": 5.91, "band_gap_eV": 0.0, "states_at_fermi_level_per_eV_per_atom": 0.77, "unenhanced_sommerfeld_coefficient_mJ_per_K2_per_mol_of_atoms": 1.82, "density_g_per_cm3": 10.83, "volume_Å3_per_atom": 25.02, "magnetic_order": "none", "formation_energy_with_spin_orbit_eV_per_atom": -0.262, "band_gap_with_spin_orbit_eV": 0.0, "states_at_fermi_level_with_spin_orbit_per_eV_per_atom": 0.8, "dimensions_of_bonding": 3, "is_polar": false, "nearest_neighbours_Å": {"Th–C": 2.56, "Th–Ag": 3.2}, "neighbours": {"Th1": "2 C at 2.65 Å (151° apart), 3 Ag (2 at 3.20 and 1 at 3.88 Å) and 10 Th (4 at 3.63, 4 at 3.73 and 2 at 3.77 Å)", "Th2": "2 C at 2.56 Å (95° apart), 3 Ag (2 at 3.20 and 1 at 3.46 Å) and 9 Th at 3.45 to 3.81 Å", "Ag": "9 Th (6 at 3.20, 2 at 3.46 and 1 at 3.88 Å) and 2 Ag at 3.77 Å", "C": "6 Th (4 at 2.56 and 2 at 2.65 Å) [CTh₆ octahedron, angles 85 to 95°]"}, "lowest_mixture_of_other_formulas": [{"formula": "Th6AgC4", "space_group": "Cmcm", "share_of_atoms": 0.55, "formation_energy_eV_per_atom": -0.353, "structure_is_from": "Alexandria"}, {"formula": "ThAg2", "space_group": "P6/mmm", "share_of_atoms": 0.225, "formation_energy_eV_per_atom": -0.156, "structure_is_from": "the Materials Project"}, {"formula": "Th", "share_of_atoms": 0.225}], "energy_above_that_mixture_meV_per_atom": -15}, "notes_on_the_results": {"notes": ["The relaxed crystal is itself among the listed phases, one from OQMD.", "No lower state came from starting with parallel or opposed spins."]}, "run_times": {"relaxation_and_ground_state": ["The learned potential PET-MAD, first guess at the structure, which DFT may not use (10 atoms): 11 s on 4 vCPUs (Intel Xeon).", "Our DFT code, r²SCAN single point, 7 runs (10 atoms): from 20 s (144 k-points, light settings) to 95 s (144 k-points, spin-polarised, light settings) on 4 vCPUs (Intel Xeon), summing to 6.0 min.", "Our DFT code, r²SCAN single point, 4 runs: from 14 s (10 atoms, 432 k-points) to 59 s (20 atoms, 72 k-points, spin-polarised, light settings) on 16 vCPUs (Intel Xeon), summing to 2.3 min.", "Our DFT code, r²SCAN relaxation (10 atoms, 160 k-points, 6 steps): 24 s on 16 vCPUs (Intel Xeon).", "Our DFT code, r²SCAN single point with band energies (10 atoms, 180 k-points, bands at 181 k-points): 21 s on 16 vCPUs (Intel Xeon).", "Our DFT code, r²SCAN single point with density of states (10 atoms, 96 k-points, 768-point k-mesh for the density of states): 16 s on 16 vCPUs (Intel Xeon).", "Our DFT code, r²SCAN+SOC single point with density of states (10 atoms, 96 k-points, 768-point k-mesh for the density of states): 52 s on 16 vCPUs (Intel Xeon).", "Together these used 91 vCPU-minutes."]}}